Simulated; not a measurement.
{"formula": "Ac5Am", "space_group": "Cmmm", "property": "electric field gradients and quadrupole couplings", "method": {"name": "r²SCAN", "program": "dft", "known_error": "In our tests on 74 crystals, none a known magnet or with a U, 83 quadrupole couplings lay typically 10% from the measured ones, but small ones can be far off, and in four salts with nearly degenerate d orbitals Fe's Mössbauer splittings were mostly 1.6 to 3 times too large."}, "notes": ["The gradients are for atoms at rest. Vzz is the tensor's principal value of largest size. A site's number counts its element's sites in the structure's order.", "Spin–orbit coupling is left out, which can move the gradients at and beside Am. In our tests it moved some heavy elements' by next to nothing, and Bi's in Bi₂Se₃ by over half.", "The gradients are those of the magnetic state, whose order, uneven filling of the orbitals or slight distortion can give a site a gradient or an asymmetry that the structure's symmetry forbids. Where it makes a site's atoms differ, the largest is given.", "The remaining notes are on the crystal's structure and ground state.", "Nearly all the compounds of Am from which the hull is built are copies of like elements' compounds, so a missing competing phase is likelier than usual.", "A partly filled 5f shell has several states in r²SCAN, and a calculation can end in one that is up to 0.1 eV per atom above the lowest, with another gap and another ranking of the magnetic orders. In our tests, r²SCAN's volumes for metals with moments on americium ran from 4 to 15% too large. In our tests against measurement, r²SCAN bound trivalent americium too weakly, by about 0.8 eV for each Am atom, and tetravalent by 0.4. So it can make americium divalent where it really isn't.", "The ground state's moments on americium are the spins alone, without the orbital moments that spin–orbit coupling brings. In trivalent americium, the usual kind, the orbital moment cancels the spin, so americium may really have no moment.", "DFT can miss strong correlation in the 5f bands of americium, so the real states at the Fermi level may be quite different.", "r²SCAN can give a metal moments that are too large, or that the real one lacks, and can choose the wrong order."], "values": {"sites": {"Ac1": {"Vzz_1e21_V_per_m2": 6.63, "asymmetry": 0.22, "Vzz_axis": "along b"}, "Ac2": {"Vzz_1e21_V_per_m2": -3.59, "asymmetry": 0.29, "Vzz_axis": "along c"}, "Ac3": {"Vzz_1e21_V_per_m2": -3.91, "asymmetry": 0.47, "Vzz_axis": "along a"}, "Am": {"Vzz_1e21_V_per_m2": null}}}, "structure": {"cell": {"a": 5.653, "b": 16.749, "c": 5.649}, "sites": [["Ac", "2a", 0, 0, 0], ["Ac", "4i", 0, 0.3333, 0], ["Ac", "4j", 0, 0.1667, 0.5], ["Am", "2c", 0.5, 0, 0.5]], "relaxed_in": "r²SCAN", "starting_structure": "a guess, made by putting other elements into another crystal's structure, with its cell estimated from like compounds, by learned potentials and a fit to DFT's volumes"}, "ground_state": {"method": "r²SCAN", "program": "dft", "energy_above_hull_meV_per_atom": 1, "magnetic_order": "ferromagnetic"}, "notes_on_the_results": {"notes": ["In 10²¹ V/m², Vzz comes out as −2.23 (asymmetry 0.22) at Am. That isn't given as a value, since the f shell may be partly filled, and this calculation can't be relied on for which of its orbitals are filled.", "We haven't compared a gradient at Ac1, Ac2 and Ac3 with measurement, so the known error doesn't cover it."]}, "run_times": {"this_property": ["r²SCAN single point with electric field gradients, 2 runs (6 atoms, spin-polarised): 98 s (756 k-points) and 2.1 min (1,536 k-points) on 16 vCPUs (Intel Xeon)."]}}